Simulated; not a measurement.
{"formula": "Cd3ZnSe4", "space_group": "P-43m", "property": "point defect", "of": {"defect": "Cd on Zn's site"}, "method": {"name": "HSE06 supercell at one k-point, with the atoms held where r²SCAN+rVV10 left them after a search in PBEsol, and corrected for its size", "program": "VASP 6.6.1, with our DFT code for the band gap and the permittivities, and pydefect 0.10.1 for the correction", "known_error": "This sort of defect wasn't checked systematically, but donors' levels deeper than 0.1 eV were 0.3 eV from measured ones on average, and anion vacancies' 0.5 eV."}, "notes": ["Charges from +2 to −2 were calculated, in a supercell of 48 atoms whose images lie 10.4 Å apart. There, at one mean-value k-point, away from Γ, VASP relaxed 13 defect structures with PBEsol, and then, with r²SCAN+rVV10, the best at each charge that the defect held. A relaxation stops, often at its first step in the second functional, once it is predicted to gain under 4 meV more in the first or 8 meV in the second, and that gain is counted. One that runs out of steps may have up to 50 meV left. The size correction (after Kumagai and Oba) uses a static permittivity of 9.8.", "VASP then ran HSE06 on one of the defect's structures and on the perfect cell, with the atoms held. Those are the states that were stable in r²SCAN or might become so, and the hybrid hasn't tested any other charge. The valence-band top is the perfect cell's highest level, moved by r²SCAN's step from its k-point to the true top, and the gap of 1.7 eV is HSE06's by our DFT code.", "An electron that might trap itself beside it wasn't sought. Only the nearest neighbours are listed, so longer bonds may be left out.", "The remaining notes are on the crystal's structure and ground state.", "The gap in r²SCAN+rVV10 is typically 20 to 30% too narrow, by our tests."], "structure": {"cell": {"a": 5.984}, "sites": [["Cd", "3c", 0, 0.5, 0.5], ["Zn", "1a", 0, 0, 0], ["Se", "4e", 0.2376, 0.2376, 0.2376]], "relaxed_in": "r²SCAN+rVV10", "starting_structure": "a calculated one from the Materials Project"}, "values": {"host_band_gap_eV": 1.7, "stable_charges": [0], "transition_levels": []}, "ground_state": {"method": "r²SCAN+rVV10", "program": "our DFT code", "energy_above_hull_meV_per_atom": 9, "magnetic_order": "none"}, "notes_on_the_results": {"notes": ["The defect is neutral at every Fermi level, with no level found in the gap. No positive state was found to be stable in the gap. No negative state was found to be stable in the gap.", "Counting from the valence-band top, the study from r²SCAN+rVV10's energies, in the same gap, has no level in the gap.", "At a charge of 0, it has 4 Se at 2.63 Å, where Zn had 4 Se at 2.46 Å."]}, "run_times": {"this_property": ["Our DFT code, r²SCAN single point, 2 runs (8 atoms): 8 s (54 k-points) and 8 s (256 k-points) on 4 vCPUs (AMD EPYC).", "Our DFT code, r²SCAN single point with band energies, 3 runs (8 atoms): from 5 s (5×5×5 k-mesh, bands at 4 k-points) to 9 s (54 k-points, bands at 19 k-points) on 4 vCPUs (AMD EPYC), summing to 21 s.", "Our DFT code, HSE06 single point (8 atoms, 5×5×5 k-mesh): 32 s on 16 vCPUs (AMD EPYC).", "Our DFT code, r²SCAN DFPT Γ-point phonons, permittivity and Born charges with their ground state (8 atoms, 108 k-points, 500-point k-mesh for the density and further k-points of its own for the field's response): 44 s on 16 vCPUs (AMD EPYC).", "pydefect, finite-size charge corrections, 17 runs: 2 to 3 s each on 4 vCPUs (AMD EPYC), summing to 43 s.", "Its runs, timed or not, include those on the perfect crystal, and the semilocal search for the defect's structures."]}}